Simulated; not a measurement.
{"formula": "Sc9Al3N2", "space_group": "P-3m1", "property": "magnetic ground state among collinear orders", "method": {"name": "r²SCAN", "program": "dft", "known_error": "On metals with no moment on V to Ni or in an f shell in our tests, it told rightly whether a magnet has a net moment or is an antiferromagnet in 4 of 7, gave moments to 7 of 18 that have no magnetic order, and made weak magnets' moments several times too large. Its competing phases and elements may have used one too. Put on one zero, their energies agreed within 0.13 meV per atom in nine of ten, but about one magnetic run in fifty ended in another state."}, "notes": ["The moments are spins alone, and a site's is that within a sphere whose radius is about 0.4 of its atom's shortest bond.", "A label such as Sc1 counts that element's sites, in the structure's order.", "The polarisation is averaged over about 0.1 eV."], "caution": "Some of these results are doubtful; see the notes after them.", "structure": {"cell": {"a": 6.252, "c": 7.669}, "sites": [["Sc", "3e", 0.5, 0, 0], ["Sc", "6i", 0.1693, 0.8307, 0.3297], ["Al", "1a", 0, 0, 0], ["Al", "2d", "1/3", "2/3", 0.6642], ["N", "2d", "1/3", "2/3", 0.1638]], "relaxed_in": "r²SCAN", "starting_structure": "a calculated one from the Alexandria database"}, "values": {"magnetic_order": "ferromagnetic", "kind_of_order_is_decided_in_this_method": false, "net_moment_μB_per_formula_unit": 1.82, "magnetisation_T": 0.082, "site_moments_μB": {"Sc1": 0.03, "Sc2": 0.11}, "spin_polarisation_at_fermi_level_percent": 37, "list_of_orders": [{"order": "parallel spins", "energy_meV_per_magnetic_atom": 0}, {"order": "no moments", "energy_meV_per_magnetic_atom": 5.0}]}, "ground_state": {"method": "r²SCAN", "program": "dft", "energy_above_hull_meV_per_atom": 35}, "notes_on_the_results": {"notes": ["By their coarse meshes of k-points, the list's energies can be several meV off.", "The magnetic order is undecided, since the lowest states are too close to rank with confidence. One of them has no moments, and the values are for another. DFT often gives a metal weak moments that the real one lacks, so this one's may not be real.", "This is the lowest state found from seven collinear starts. The list's distances and energies, per magnetic atom, are from rougher runs with fewer k-points, on the structure relaxed from parallel spins. With the two compared states relaxed and with the full k-points, the best other state lies 3.8 meV per magnetic atom higher. The atoms that count as magnetic here are 2/3 of the Sc."]}}